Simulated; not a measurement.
{"material": "amorphous SiO₂/largely crystalline HfO₂ with an oxide layer of 50% C and 50% Gd", "family": "dipole layers between amorphous silica and largely crystalline hafnia", "design": {"dopant": "Gd", "codopant": "C", "share": 50}, "added_cations_1e14_per_cm2": {"C": 3.63, "Gd": 3.63}, "method": "Learned potentials made this structure. NEP89 quenched the two films, and PET-MAD relaxed them, and then, with every mass set to 25 u, melted the middle of the stack at 5000 K, held it at 3200 K for 4.5 ps, cooled it to 1400 K in 9 ps and then to 100 K, and relaxed it. r²SCAN in VASP at 420 eV (PAW, Γ point, dipole correction) then relaxed it for up to 12 steps, towards 0.12 eV/Å. Atoms tagged 0 stayed where the potentials put them, and those tagged 2 moved as one body. A threshold shift is the vacuum step of a blank, which is the same stack with a layer of HfO₂, less this stack's. The learned potential is poor for open 4f shells, so it melted Y in place of Gd, and only the DFT relaxation tells the two apart. There Gd is trivalent, with its 4f electrons held in the core, so their levels are left out of the gap. In trials with C alone, no chain of bonds joined the silica to the hafnia in 12 of 16 cells. The shift of such a cell is that of two separate faces with the oxide between them, and not of a bonded gate stack. About half of the carbon was free CO₂. Our DFT code has no PAW file of Eu, Gd or Yb with 4f in the core, so VASP calculated these cells. The undoped ones are our DFT code's.", "check_against_measurements": "This method missed its check: for six elements, differences between mean shifts were 0.32 V off, where 0.25 was allowed and predicting no change gives 0.44. That supports a large change's direction, and not its size. The other quantities are unchecked. No measured shift was compared for C. Measured with Gd alone, in other stacks: about −0.35 V from a cap of unknown dose, though +0.11 V without the gate's silicon overlayer (Caraveo-Frescas et al., Applied Physics Letters, 2012).", "limits": "There is no silicon channel, gate metal or fixed charge, and the layer was put at the interface by hand. The potentials have no explicit long-range electrostatics. PET-MAD's energies favour large dipoles more than r²SCAN's do, so it probably exaggerates differences between layers. The slab's free faces can set its gap. The melt's height is fixed by an assumed volume for each oxide, which the added thickness mostly repeats.", "note": "This is one small glass. Its step scatters from glass to glass by 0.6 to 1.2 V, depending on the layer, so only the mean of many is a prediction. A state's shares are of its weight inside VASP's PAW spheres, and another division would give other shares.", "zero_of_the_shifts": "The blank only adds HfO₂ to HfO₂, which should shift nothing, yet its vacuum step lies 0.26 ± 0.05 V from that of the stack with no layer, for an unknown cause. So the zero of these shifts is unsure by about that much, and those from the blank were mostly more negative than the measured ones.", "threshold_shift_of_all_cells_V": {"mean": -0.53, "standard_error": 0.09, "cells": 125, "mean_from_the_stack_with_no_layer": -0.276}, "r2SCAN": {"vacuum_step_hafnia_less_silica_eV": -3.78, "slab_gap_eV": 1.324, "highest_filled_state_shares": {"O": 0.97, "Si": 0.03, "Hf": 0.0, "C": 0.0, "Gd": 0.0}, "lowest_empty_state_shares": {"O": 0.14, "Si": 0.0, "Hf": 0.85, "C": 0.0, "Gd": 0.0}, "threshold_shift_V": 2.085, "largest_force_left_eV_per_angstrom": 1.026, "dopants": {"C": {"effective_coordination_number": 2.66, "oxygen_bond_angstrom": 1.258, "share_of_its_oxygens_on_Si": 0.0, "share_of_its_oxygens_on_Hf": 0.45}, "Gd": {"effective_coordination_number": 5.35, "oxygen_bond_angstrom": 2.281, "share_of_its_oxygens_on_Si": 0.1, "share_of_its_oxygens_on_Hf": 0.65}}, "Si_O_Si_bridges": 47, "oxygens_on_one_Si": 2, "O_O_bonds": 0}, "structure_from_the_learned_potentials": {"cell_angstrom": [10.5, 10.5, 30.0], "elements": "O O O O O Si Si O O O O O O O Si O O Si O O O Si Si Si Si O O Si O O O Si O Si O O O O O O O Si O O O Si O Si O O Si Si O O Si O Si O O Si Si O O O Si O Si O O Si O Si O O O O Hf Hf O Hf Hf O O O O O O O O Hf O O Hf Hf O Hf O Hf Hf O O O Hf O Hf Hf O Hf O Hf O O O O Hf O Hf Hf O Hf O Hf O Hf O O O O O O O O O O O O O O O Hf Hf Hf O O O O C O Gd O O O O O O Gd O C O Gd C O O O C Gd", "tags": "0001000011000001111000010111010011111001001001101011111011010011100111102112122122111112222121222111112112221121221212221112111222121122212121121111111111111111111111", "positions_angstrom": [[8.595, 2.858, 5.312], [7.49, 2.323, 7.623], [4.572, 2.184, 7.907], [4.446, 6.319, 12.196], [8.938, 7.068, 8.564], [7.246, 3.088, 6.214], [4.482, 1.883, 6.318], [7.182, 4.684, 6.496], [8.0, 3.019, 11.736], [4.857, 0.076, 9.496], [0.291, 10.341, 7.977], [3.583, 8.041, 5.86], [9.866, 8.601, 6.271], [5.073, 6.066, 6.425], [10.054, 2.414, 5.915], [9.965, 4.769, 11.682], [1.942, 5.69, 12.16], [4.763, 1.699, 9.45], [3.46, 2.136, 10.259], [5.875, 2.416, 5.634], [7.478, 7.368, 6.462], [3.532, 6.531, 6.465], [8.811, 2.454, 8.545], [4.526, 7.941, 11.92], [6.568, 6.095, 6.999], [8.842, 3.794, 9.408], [2.422, 9.915, 10.481], [2.727, 2.405, 11.686], [2.935, 6.519, 7.985], [3.433, 4.998, 10.069], [10.207, 0.818, 5.577], [3.209, 9.513, 6.448], [3.687, 3.682, 12.391], [10.141, 8.829, 11.776], [0.822, 9.643, 12.558], [1.255, 2.874, 11.476], [8.976, 1.144, 9.455], [2.65, 5.409, 5.651], [6.499, 6.269, 8.62], [6.056, 2.256, 10.255], [4.184, 0.282, 6.073], [2.167, 3.931, 6.192], [0.989, 5.741, 9.688], [8.343, 9.506, 8.089], [10.048, 2.59, 7.525], [7.671, 6.807, 9.62], [2.851, 0.985, 12.564], [9.527, 10.202, 8.987], [7.793, 5.669, 10.766], [0.786, 3.398, 5.488], [3.395, 5.151, 11.696], [2.358, 9.999, 12.11], [9.979, 9.426, 10.293], [4.317, 8.164, 10.306], [0.599, 5.828, 11.275], [2.064, 4.099, 7.826], [3.679, 9.47, 9.556], [1.852, 2.302, 15.434], [1.741, 9.798, 5.853], [8.64, 4.268, 10.933], [8.673, 8.107, 7.295], [3.147, 9.31, 8.05], [0.014, 7.286, 11.624], [5.952, 8.541, 12.448], [7.273, 9.149, 11.703], [3.262, 2.797, 5.787], [2.335, 5.307, 8.897], [7.356, 8.228, 10.35], [7.176, 0.261, 11.515], [6.819, 1.864, 11.66], [8.686, 8.93, 12.522], [0.245, 10.005, 6.387], [3.984, 2.795, 24.621], [5.093, 7.924, 18.902], [2.767, 6.202, 20.552], [1.542, 2.794, 24.682], [9.628, 1.113, 20.385], [2.692, 4.544, 24.256], [9.192, 8.044, 22.667], [0.847, 1.858, 17.417], [0.103, 6.293, 23.157], [9.233, 9.799, 24.617], [10.445, 9.761, 20.991], [8.932, 4.286, 18.672], [2.556, 9.4, 20.222], [4.34, 0.878, 19.116], [1.1, 1.099, 19.56], [9.232, 2.798, 24.62], [6.791, 2.796, 24.674], [2.691, 1.044, 24.255], [6.472, 1.046, 22.856], [4.054, 1.86, 15.438], [7.938, 4.546, 24.248], [1.288, 4.956, 20.322], [1.542, 9.792, 24.68], [0.105, 2.796, 23.151], [9.194, 1.052, 22.663], [1.151, 9.557, 18.872], [2.851, 4.872, 17.363], [7.981, 6.768, 19.702], [9.781, 2.704, 16.587], [10.061, 8.251, 18.885], [2.691, 8.043, 24.257], [4.418, 5.066, 18.548], [8.93, 8.365, 20.564], [5.353, 6.296, 23.147], [6.467, 4.546, 22.857], [7.938, 8.045, 24.249], [2.656, 3.479, 20.537], [8.129, 2.481, 17.63], [3.944, 1.046, 22.669], [5.269, 6.368, 21.028], [6.791, 6.296, 24.673], [3.984, 9.798, 24.627], [6.184, 6.307, 18.879], [3.943, 8.05, 22.67], [4.008, 8.073, 20.549], [7.941, 1.046, 24.247], [1.22, 1.045, 22.865], [0.107, 9.794, 23.15], [10.288, 3.056, 20.969], [8.412, 4.269, 20.565], [7.88, 2.292, 20.189], [5.354, 2.796, 23.148], [9.529, 0.964, 18.379], [6.841, 2.997, 16.296], [5.167, 2.579, 21.026], [1.218, 4.546, 22.87], [1.544, 6.293, 24.688], [3.987, 6.296, 24.624], [5.214, 9.764, 21.052], [6.792, 9.797, 24.675], [10.246, 6.075, 20.976], [1.108, 5.37, 18.339], [9.189, 4.552, 22.665], [3.94, 4.55, 22.667], [9.233, 6.295, 24.628], [2.364, 3.04, 17.87], [1.22, 8.04, 22.868], [6.236, 0.854, 20.012], [5.353, 9.797, 23.151], [4.444, 4.466, 20.573], [7.931, 10.068, 20.38], [6.469, 8.047, 22.858], [3.393, 3.954, 15.519], [2.177, 8.037, 17.83], [3.064, 7.881, 16.898], [6.654, 0.932, 18.088], [2.991, 1.278, 20.67], [9.109, 0.085, 15.157], [7.138, 6.247, 17.095], [9.794, 8.565, 16.061], [8.848, 5.821, 15.789], [3.154, 6.698, 16.385], [3.827, 8.81, 16.509], [5.708, 3.452, 14.57], [1.835, 0.105, 17.267], [9.447, 9.573, 15.587], [6.768, 5.476, 15.004], [4.314, 0.363, 17.123], [3.034, 2.667, 15.448], [3.358, 8.818, 12.668], [6.513, 4.538, 19.925], [6.053, 2.093, 13.047], [7.586, 5.811, 15.873], [9.558, 6.277, 17.874]]}, "structure_after_r2SCAN": {"cell_angstrom": [10.5, 10.5, 30.0], "elements": "O O O O O Si Si O O O O O O O Si O O Si O O O Si Si Si Si O O Si O O O Si O Si O O O O O O O Si O O O Si O Si O O Si Si O O Si O Si O O Si Si O O O Si O Si O O Si O Si O O O O Hf Hf O Hf Hf O O O O O O O O Hf O O Hf Hf O Hf O Hf Hf O O O Hf O Hf Hf O Hf O Hf O O O O Hf O Hf Hf O Hf O Hf O Hf O O O O O O O O O O O O O O O Hf Hf Hf O O O O C O Gd O O O O O O Gd O C O Gd C O O O C Gd", "tags": "0001000011000001111000010111010011111001001001101011111011010011100111102112122122111112222121222111112112221121221212221112111222121122212121121111111111111111111111", "positions_angstrom": [[8.595, 2.858, 5.312], [7.49, 2.323, 7.623], [4.572, 2.184, 7.907], [4.384, 6.403, 12.231], [8.938, 7.068, 8.564], [7.246, 3.088, 6.214], [4.482, 1.883, 6.318], [7.182, 4.684, 6.496], [7.888, 3.009, 11.818], [4.876, 0.07, 9.496], [0.291, 10.341, 7.977], [3.583, 8.041, 5.86], [9.866, 8.601, 6.271], [5.073, 6.066, 6.425], [10.054, 2.414, 5.915], [9.892, 4.756, 11.738], [1.905, 5.724, 12.204], [4.801, 1.69, 9.422], [3.526, 2.146, 10.255], [5.875, 2.416, 5.634], [7.478, 7.368, 6.462], [3.532, 6.531, 6.465], [8.811, 2.454, 8.545], [4.512, 8.012, 11.938], [6.568, 6.095, 6.999], [8.804, 3.757, 9.467], [2.432, 9.973, 10.471], [2.606, 2.486, 11.514], [2.935, 6.519, 7.985], [3.435, 5.044, 10.092], [10.207, 0.818, 5.577], [3.209, 9.513, 6.448], [3.599, 3.717, 12.387], [10.142, 8.78, 11.756], [0.818, 9.618, 12.529], [1.257, 3.124, 11.223], [8.994, 1.145, 9.458], [2.65, 5.409, 5.651], [6.499, 6.269, 8.62], [6.113, 2.236, 10.19], [4.184, 0.282, 6.073], [2.167, 3.931, 6.192], [0.988, 5.734, 9.703], [8.343, 9.506, 8.089], [10.048, 2.59, 7.525], [7.677, 6.775, 9.616], [2.674, 1.121, 12.508], [9.527, 10.202, 8.987], [7.765, 5.65, 10.777], [0.786, 3.398, 5.488], [3.354, 5.231, 11.704], [2.322, 10.064, 12.088], [9.968, 9.399, 10.286], [4.284, 8.192, 10.33], [0.566, 5.755, 11.286], [2.064, 4.099, 7.826], [3.679, 9.488, 9.544], [0.664, 1.552, 15.588], [1.741, 9.798, 5.853], [8.574, 4.233, 10.987], [8.673, 8.107, 7.295], [3.147, 9.31, 8.05], [-0.012, 7.237, 11.621], [5.959, 8.578, 12.456], [7.3, 9.116, 11.679], [3.262, 2.797, 5.787], [2.335, 5.307, 8.897], [7.342, 8.187, 10.348], [7.278, 0.217, 11.415], [6.81, 1.785, 11.601], [8.692, 8.876, 12.519], [0.245, 10.005, 6.387], [2.68, 2.333, 24.534], [4.009, 7.536, 18.954], [1.455, 5.754, 20.494], [0.238, 2.332, 24.595], [8.38, 0.656, 20.364], [1.387, 4.081, 24.169], [7.888, 7.581, 22.58], [-0.486, 1.316, 17.318], [-1.201, 5.831, 23.07], [7.928, 9.336, 24.531], [9.155, 9.277, 20.937], [7.639, 3.762, 18.582], [1.258, 9.041, 20.47], [3.247, 0.49, 18.881], [-0.156, 0.584, 19.5], [7.928, 2.336, 24.533], [5.486, 2.333, 24.588], [1.386, 0.581, 24.168], [5.167, 0.584, 22.77], [2.898, 1.44, 15.29], [6.633, 4.083, 24.162], [0.006, 4.509, 20.152], [0.238, 9.33, 24.593], [-1.199, 2.333, 23.064], [7.89, 0.59, 22.577], [-0.085, 9.054, 18.945], [1.522, 4.482, 17.247], [6.735, 6.274, 19.629], [8.419, 2.076, 16.404], [8.788, 7.807, 18.824], [1.387, 7.58, 24.17], [3.089, 4.613, 18.478], [7.663, 7.874, 20.491], [4.049, 5.834, 23.06], [5.163, 4.084, 22.771], [6.634, 7.582, 24.162], [1.374, 3.047, 20.464], [6.888, 1.951, 17.551], [2.64, 0.584, 22.583], [3.947, 5.903, 20.946], [5.487, 5.834, 24.586], [2.68, 9.336, 24.54], [4.903, 5.843, 18.904], [2.638, 7.587, 22.583], [2.64, 7.621, 20.397], [6.636, 0.584, 24.16], [-0.085, 0.582, 22.779], [-1.198, 9.331, 23.064], [9.012, 2.584, 20.908], [7.132, 3.765, 20.486], [6.585, 1.817, 20.268], [4.049, 2.333, 23.061], [8.227, 0.647, 18.411], [5.356, 1.947, 16.293], [3.873, 2.13, 20.972], [-0.087, 4.084, 22.783], [0.24, 5.831, 24.601], [2.683, 5.834, 24.537], [3.916, 9.36, 20.985], [5.488, 9.334, 24.588], [9.0, 5.605, 20.909], [-0.167, 5.162, 18.226], [7.885, 4.089, 22.578], [2.636, 4.087, 22.58], [7.928, 5.832, 24.542], [0.763, 2.788, 17.899], [-0.085, 7.578, 22.782], [5.017, 0.356, 20.055], [4.049, 9.334, 23.065], [3.135, 4.003, 20.494], [6.682, 9.581, 20.406], [5.165, 7.584, 22.771], [1.966, 3.43, 15.542], [1.488, 7.756, 18.343], [2.102, 7.622, 17.142], [5.692, 0.24, 18.201], [1.82, 0.8, 20.501], [8.316, -0.846, 15.251], [5.784, 5.806, 17.05], [8.996, 7.524, 15.921], [7.425, 5.143, 15.737], [1.958, 6.466, 16.572], [2.774, 8.566, 16.685], [4.645, 2.75, 14.245], [0.008, -0.642, 17.223], [8.679, 8.607, 15.577], [5.291, 4.747, 15.126], [3.964, 0.125, 16.874], [1.786, 2.112, 15.459], [3.402, 8.976, 12.698], [5.23, 4.061, 19.868], [5.854, 1.738, 12.914], [6.17, 5.192, 15.888], [8.239, 5.834, 17.761]]}, "run_times": ["melt and quench of 2 cells with the learned potential PET-MAD, 64 runs (166 atoms): 3,452 to 7,091 s each on 4 vCPUs (AMD EPYC).", "r²SCAN relaxation in VASP, 126 runs (166 atoms): 1,033 to 8,499 s each on 16 vCPUs (AMD EPYC, Intel Xeon).", "HSE06 single point in VASP, 4 runs (166 atoms): 1,476 to 3,916 s each on 16 vCPUs (AMD EPYC)."]}